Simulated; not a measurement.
{"material": "amorphous Al₄₁Ta₃₂La₂₇ oxide", "family": "amorphous high-κ oxides", "design": {"base": "Al", "second": "Ta", "second_percent": 32, "third": "La", "third_percent": 27, "fourth": null, "fourth_percent": 0, "nitrogen": 0}, "nominal_atomic_percent": {"Al": 14.54, "La": 9.57, "O": 64.54, "Ta": 11.35}, "method": "One cell of this glass, which learned potentials quenched from the melt and DFT then relaxed. One cell's values scatter about the glass's. Springs kept the hot anions from pairing. So fast a quench leaves more disorder than a real glass has, and the composition may really crystallise or unmix. VASP then calculated the cells in r²SCAN+rVV10 at one k-point, without spin. A cell counts as relaxed if no force is over 0.15 eV/Å. A learned potential proposes how the ions follow a strain or a field, and directions in which it slides are pinned. That can leave one cell's modulus a fifth too high. The moduli are Voigt's averages, an upper bound. Neighbours are counted within 1.32 times the cation's usual distance to its three nearest anions, and their means are over the cations. The mean bond length averages each kind of bond's median. The formation energy is from the elements' crystals and molecules, whose runs had their own cutoff and k-meshes, with no correction. The electrons' responses are plain r²SCAN's. The spectrum is of independent electrons on a finer mesh, with the empty bands raised by HSE06's shift. Tauc's line is fitted where α is 30,000 to 200,000 per cm, and no gap is given where it ends well below the cells' lowest transitions. The index is at 633 nm, from ε∞ in a finite field, with that spectrum's dispersion.", "check_against_measurements": {"summary": "Against measurements on dense films and bulk glasses of oxides and oxynitrides, this method's mean error, and its root-mean-square error in a change, were: density 1% low and 5% (45 cases); Young's modulus 18% low and 21% (29 cases); index 1% high and 3% (34 cases); dielectric constant κ 3% low and 37% (76 cases); Tauc gap 13% low and 23% (31 cases, and 1 with no value). Over amorphous materials of all sorts, they were 1% high and 2% for 50 bond lengths, and 1% high and 13% for 53 coordination numbers. No formation energy or thermal conductivity was compared.", "properties": {"density": {"bar": "met", "least_change_taken_as_resolved": "12%"}, "Young's modulus": {"bar": "missed, with an error in a change of 21% (23% among films), against a bar of 11% and 64% for predicting no change", "least_change_taken_as_resolved": "26%"}, "refractive index": {"bar": "missed, with an error in a change of 4.1% among films, against a bar of 3.5% and 19% for predicting no change", "least_change_taken_as_resolved": "7%"}, "dielectric constant κ": {"bar": "missed, with an error in a change of 37% (45% among films), against a bar of 15% and 90% for predicting no change", "least_change_taken_as_resolved": "57%"}, "Tauc gap": {"bar": "missed, with an error in a change of 23%, against a bar of 9% and 39% for predicting no change", "least_change_taken_as_resolved": "26%"}, "mean bond length": {"bar": "missed, with an error in a change of 2.7% among films, against a bar of 2% and 22% for predicting no change", "least_change_taken_as_resolved": "4%"}, "mean coordination number": {"bar": "missed, with an error in a change of 13% (15% among films), against a bar of 10% and 69% for predicting no change", "least_change_taken_as_resolved": "17%"}}}, "atoms_in_the_cell": {"Al": 15, "La": 10, "O": 65, "Ta": 11}, "density_g_per_cm3": 5.931, "youngs_modulus_gpa": 87.098, "mean_coordination": 5.583, "mean_bond_length_angstrom": 2.113, "formation_energy_ev_per_atom": -3.347, "static_dielectric_constant": 16.07, "refractive_index": 1.939, "tauc_gap_ev": 5.175, "bulk_modulus_gpa": 84.553, "shear_modulus_gpa": 32.785, "electronic_dielectric_constant": 3.651, "hse06_gap_between_levels_at_gamma_ev": 4.949, "failures": [], "structure_from_the_learned_potential": {"cubic_cell_side_angstrom": 11.076, "positions_angstrom": {"Al": [[9.436, 5.104, 2.235], [2.354, 1.771, 3.699], [5.932, 4.704, 9.78], [7.585, 10.814, 11.002], [6.195, 8.888, 4.097], [5.366, 2.208, 4.149], [1.882, 9.1, 7.804], [8.729, 8.38, 3.773], [10.161, 10.223, 1.659], [1.077, 6.783, 6.415], [10.45, 7.323, 8.984], [0.537, 6.317, 0.437], [3.957, 7.114, 6.123], [2.498, 4.059, 1.631], [0.815, 9.475, 10.362]], "La": [[0.673, 1.771, 0.633], [6.014, 1.549, 8.287], [0.119, 10.325, 5.127], [4.106, 10.481, 5.928], [7.769, 7.552, 0.376], [2.17, 4.753, 9.018], [7.353, 8.795, 7.339], [10.973, 2.97, 5.489], [9.255, 4.26, 10.215], [8.401, 2.151, 2.532]], "O": [[0.046, 7.903, 10.527], [7.212, 8.089, 2.909], [3.366, 6.75, 4.45], [10.842, 10.406, 9.206], [1.813, 2.025, 9.471], [4.636, 7.866, 10.251], [3.809, 5.224, 1.917], [5.19, 6.147, 6.947], [10.108, 0.866, 1.942], [10.893, 5.524, 6.104], [5.43, 3.211, 5.62], [6.035, 5.493, 4.35], [3.417, 2.753, 0.785], [4.982, 9.879, 8.26], [9.818, 6.044, 0.741], [4.848, 0.751, 10.239], [1.723, 10.664, 7.02], [8.784, 9.775, 0.666], [8.059, 5.027, 6.224], [1.229, 4.438, 0.429], [7.686, 9.812, 4.679], [3.893, 1.383, 4.399], [0.589, 10.283, 0.767], [10.063, 9.368, 3.197], [2.358, 9.396, 9.44], [9.387, 6.636, 3.321], [1.074, 6.612, 2.177], [9.537, 4.283, 3.951], [3.026, 8.502, 6.656], [2.187, 0.665, 2.356], [6.927, 1.458, 4.309], [1.806, 3.296, 3.055], [7.116, 1.165, 0.816], [3.353, 10.165, 0.45], [2.529, 6.046, 7.004], [4.32, 5.269, 10.156], [6.286, 9.618, 10.843], [5.753, 6.548, 1.282], [1.729, 3.254, 7.04], [4.794, 9.769, 3.592], [9.175, 10.393, 6.818], [3.777, 1.318, 7.453], [6.353, 0.023, 6.545], [5.557, 3.165, 2.613], [9.892, 1.937, 9.831], [2.13, 9.523, 3.652], [10.937, 5.604, 9.21], [9.813, 3.545, 1.324], [8.832, 7.674, 5.508], [4.816, 0.61, 2.003], [0.491, 7.949, 7.672], [10.954, 1.399, 7.298], [6.083, 3.182, 10.642], [9.567, 1.134, 4.675], [5.513, 8.307, 5.639], [0.81, 7.662, 4.904], [8.769, 7.76, 8.842], [7.889, 0.058, 9.261], [8.272, 1.756, 7.154], [3.373, 8.076, 1.889], [7.62, 4.844, 2.069], [7.357, 5.613, 10.133], [2.192, 6.612, 10.771], [6.182, 4.006, 8.125], [1.272, 1.264, 4.96]], "Ta": [[3.886, 6.721, 0.461], [5.107, 1.897, 0.651], [3.457, 10.305, 2.287], [8.013, 0.524, 5.656], [9.66, 0.603, 8.516], [2.076, 7.587, 3.425], [4.533, 9.752, 10.039], [6.176, 4.731, 6.343], [1.915, 1.522, 7.714], [5.843, 5.113, 2.569], [9.349, 5.889, 5.121]]}}, "structure_relaxed_by_dft": {"cubic_cell_side_angstrom": 11.054, "positions_angstrom": {"Al": [[9.436, 5.118, 2.238], [2.383, 1.756, 3.687], [5.918, 4.679, 9.747], [7.557, 10.788, 10.989], [6.178, 8.881, 4.076], [5.369, 2.265, 4.161], [1.881, 9.065, 7.788], [8.711, 8.356, 3.77], [10.143, 10.2, 1.659], [1.099, 6.745, 6.416], [10.424, 7.313, 8.968], [0.535, 6.292, 0.421], [3.96, 7.09, 6.119], [2.488, 4.056, 1.655], [0.814, 9.466, 10.349]], "La": [[0.666, 1.789, 0.631], [5.987, 1.549, 8.264], [0.122, 10.302, 5.116], [4.07, 10.458, 5.895], [7.748, 7.545, 0.38], [2.17, 4.725, 9.016], [7.313, 8.767, 7.323], [11.025, 2.98, 5.425], [9.22, 4.26, 10.189], [8.389, 2.18, 2.525]], "O": [[0.042, 7.894, 10.508], [7.192, 8.07, 2.899], [3.355, 6.696, 4.452], [10.818, 10.407, 9.206], [1.806, 1.988, 9.465], [4.615, 7.849, 10.217], [3.796, 5.219, 1.922], [5.245, 6.203, 6.968], [10.066, 0.866, 1.922], [10.893, 5.482, 6.146], [5.326, 3.274, 5.609], [6.033, 5.514, 4.355], [3.415, 2.744, 0.826], [4.969, 9.848, 8.209], [9.795, 6.048, 0.733], [4.817, 0.742, 10.213], [1.716, 10.628, 7.018], [8.766, 9.756, 0.667], [8.065, 4.985, 6.182], [1.235, 4.406, 0.432], [7.668, 9.81, 4.656], [3.937, 1.357, 4.329], [0.605, 10.249, 0.792], [10.049, 9.35, 3.198], [2.355, 9.38, 9.415], [9.37, 6.641, 3.314], [1.063, 6.553, 2.172], [9.593, 4.295, 3.929], [2.987, 8.466, 6.609], [2.161, 0.658, 2.355], [6.937, 1.543, 4.332], [1.802, 3.291, 3.092], [7.088, 1.157, 0.842], [3.324, 10.11, 0.435], [2.563, 6.019, 7.009], [4.307, 5.238, 10.137], [6.266, 9.592, 10.815], [5.732, 6.548, 1.269], [1.73, 3.259, 7.046], [4.761, 9.733, 3.578], [9.147, 10.374, 6.813], [3.762, 1.316, 7.419], [6.311, 0.055, 6.494], [5.557, 3.166, 2.595], [9.869, 1.966, 9.795], [2.104, 9.477, 3.676], [10.923, 5.599, 9.218], [9.807, 3.557, 1.316], [8.801, 7.661, 5.501], [4.794, 0.547, 1.938], [0.498, 7.915, 7.664], [10.929, 1.402, 7.26], [6.082, 3.142, 10.57], [9.564, 1.141, 4.663], [5.494, 8.307, 5.619], [0.768, 7.589, 4.896], [8.74, 7.742, 8.817], [7.863, 0.07, 9.256], [8.254, 1.742, 7.158], [3.331, 8.045, 1.885], [7.617, 4.854, 2.088], [7.323, 5.604, 10.124], [2.177, 6.591, 10.736], [6.173, 4.001, 8.097], [1.352, 1.235, 4.989]], "Ta": [[3.875, 6.702, 0.449], [5.107, 1.892, 0.662], [3.42, 10.257, 2.275], [7.997, 0.532, 5.637], [9.625, 0.617, 8.489], [2.057, 7.537, 3.429], [4.51, 9.745, 9.999], [6.169, 4.753, 6.324], [1.897, 1.505, 7.696], [5.83, 5.127, 2.567], [9.369, 5.882, 5.121]]}}, "run_times": ["melt and quench on the learned potential PET-MAD-S 1.6 (with VASP's single points, to correct its pressure), 6 runs (96 to 102 atoms): 5,962 to 8,326 s each on 4 vCPUs (AMD EPYC).", "r²SCAN+rVV10 relaxation in VASP, 6 runs (96 to 102 atoms): 887 to 4,348 s each on 16 vCPUs (AMD EPYC, Intel Xeon).", "r²SCAN response to a field in VASP, 4 runs (101 to 102 atoms): 1,595 to 3,829 s each on 16 vCPUs (AMD EPYC, Intel Xeon).", "r²SCAN+rVV10 force constants in VASP, 4 runs (101 to 102 atoms): 708 to 1,120 s each on 16 vCPUs (AMD EPYC, Intel Xeon).", "r²SCAN+rVV10 elastic constants in VASP, 5 runs (96 to 102 atoms): 1,225 to 3,879 s each on 16 vCPUs (AMD EPYC).", "HSE06 levels in VASP, 4 runs (101 to 102 atoms): 298 to 463 s each on 16 vCPUs (AMD EPYC, Intel Xeon).", "r²SCAN optical spectrum in VASP, 4 runs (101 to 102 atoms): 923 to 1,079 s each on 16 vCPUs (AMD EPYC).", "r²SCAN+rVV10 elastic constants in VASP, with no result: 2,483 s on 16 vCPUs (AMD EPYC)."]}